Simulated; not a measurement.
{"formula": "Sr2Ca6Pd", "space_group": "Fm-3m", "property": "relaxed structure and formation energy", "method": {"name": "r²SCAN", "program": "dft", "known_error": "On alloys and other crystals with few anions or none in our tests, it missed measured formation enthalpies by 0.05 eV per atom and volumes by 1.5% on average. Its competing phases and elements may have used any of our builds. Put on one zero, their energies agreed within 0.13 meV per atom in nine of ten, but about one magnetic run in fifty ended in another state."}, "notes": ["A learned potential took the relaxation's first steps, and DFT finished it. No distortion of lower symmetry was looked for, except any that an order of spins or orbitals brings, so the crystal may be unstable against one.", "The hull is built from a list of measured and predicted phases of these elements, in the same method. Most of those were relaxed by a learned potential and then loosely by DFT, which in a few left the potential's cell as it was.", "In our tests the cohesive energies of 22 transition metals missed by 0.4 eV per atom on average, and a compound carries its elements' errors in proportion.", "The states at the Fermi level are averaged over about 0.1 eV.", "The formation energy is relative to fcc Sr (ferromagnetic in r²SCAN, unlike the real metal; the moments lower that metal by about 8 meV per Sr atom), fcc Ca and fcc Pd (ferromagnetic in r²SCAN, unlike the real metal; the moments lower that metal by about 10 meV per Pd atom).", "Our list of phases has no other structure of this formula, so none was compared.", "r²SCAN can give a metal moments that are too large, or that the real one lacks, and can choose the wrong order."], "structure": {"cell": {"a": 11.473}, "sites": [["Sr", "8c", 0.25, 0.25, 0.25], ["Ca", "24e", 0.2486, 0, 0], ["Pd", "4a", 0, 0, 0]], "relaxed_in": "r²SCAN", "before_relaxation": {"source": "a calculated one from the Alexandria database", "space_group": "Fm-3m", "cell": {"a": 11.395}, "sites": [["Sr", "8c", 0.25, 0.25, 0.25], ["Ca", "24e", 0.251, 0, 0], ["Pd", "4a", 0, 0, 0]]}}, "values": {"formation_energy_eV_per_atom": -0.177, "energy_above_hull_meV_per_atom": 15, "cohesive_energy_eV_per_atom": 2.42, "band_gap_eV": 0.0, "states_at_fermi_level_per_eV_per_atom": 0.57, "unenhanced_sommerfeld_coefficient_mJ_per_K2_per_mol_of_atoms": 1.34, "density_g_per_cm3": 2.3, "volume_Å3_per_atom": 41.95, "magnetic_order": "ferromagnetic", "kind_of_order_is_decided_in_this_method": true, "net_moment_μB_per_formula_unit": 1.26, "dimensions_of_bonding": 3, "is_polar": false, "nearest_neighbours_Å": {"Ca–Pd": 2.85, "Sr–Ca": 4.06}, "neighbours": {"Sr": "12 Ca at 4.06 Å [cuboctahedron]", "Ca": "1 Pd at 2.85 Å, 8 Ca (4 at 4.03 and 4 at 4.08 Å) and 4 Sr at 4.06 Å", "Pd": "6 Ca at 2.85 Å [octahedron]"}, "lowest_mixture_of_other_formulas": [{"formula": "Ca5Pd", "space_group": "Pnma", "share_of_atoms": 0.667, "formation_energy_eV_per_atom": -0.283, "structure_is_by_analogy": true}, {"formula": "Sr2Ca", "space_group": "P-3m1", "share_of_atoms": 0.333, "formation_energy_eV_per_atom": -0.01, "structure_is_from": "our own calculations"}], "energy_above_that_mixture_meV_per_atom": 15}, "notes_on_the_results": {"notes": ["The relaxed crystal is itself among the listed phases, one from Alexandria."]}, "run_times": {"relaxation_and_ground_state": ["The learned potential PET-MAD, first guess at the structure, which DFT may not use (9 atoms): 17 s on 4 vCPUs (Intel Xeon).", "r²SCAN single point, 6 runs (9 atoms): from 7 s (5×5×5 k-mesh, light settings) to 42 s (5×5×5 k-mesh, spin-polarised, light settings) on 4 vCPUs (AMD EPYC), summing to 1.8 min.", "r²SCAN single point (18 atoms, 54 k-points, spin-polarised, light settings): 37 s on 16 vCPUs (AMD EPYC).", "r²SCAN relaxation, 3 runs (9 atoms): from 8 s (6×6×6 k-mesh, 2 steps) to 18 s (5×5×5 k-mesh, spin-polarised, 4 steps) on 16 vCPUs (AMD EPYC), summing to 41 s.", "r²SCAN single point with band energies (9 atoms, 6×6×6 k-mesh, bands at 29 k-points, spin-polarised): 24 s on 16 vCPUs (AMD EPYC).", "Together these used 36 vCPU-minutes."]}}